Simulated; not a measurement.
{"formula": "Sc2Ga8Al", "space_group": "P4/mmm", "property": "plasma frequency and Fermi velocity", "method": {"name": "r²SCAN", "program": "The DFT code and BoltzTraP2 26.3.1", "known_error": "In our tests on 28 metals, its plasma frequencies missed the measured ones by 13% in the median and were mostly too high, most of all in the magnets Fe and FeSn, at 1.7 and 2.6 times the measured."}, "notes": ["BoltzTraP2 interpolated the bands from 1734 irreducible k-points. The sums over the Fermi surface are at 300 K, without spin–orbit coupling. The plasma frequency is Drude's, unscreened. All electrons are taken to have one mean free path λ, which isn't calculated. Correlations that make electrons heavier are left out."], "values": {"plasma_frequency_eV": 5.68, "rms_fermi_velocity_1e5_m_per_s": 8.82, "resistivity_times_mean_free_path_1e-16_ohm_m2": 14.2, "lowest_plasma_frequency_eV": 5.07, "highest_plasma_frequency_eV": 5.96, "resistivity_times_mean_free_path_along_best_axis_1e-16_ohm_m2": 13.7, "resistivity_times_mean_free_path_along_worst_axis_1e-16_ohm_m2": 15.4}, "structure": {"cell": {"a": 4.02, "c": 11.955}, "sites": [["Sc", "2g", 0, 0, 0.3303], ["Ga", "2e", 0, 0.5, 0.5], ["Ga", "2h", 0.5, 0.5, 0.3239], ["Ga", "4i", 0, 0.5, 0.1473], ["Al", "1a", 0, 0, 0]], "relaxed_in": "r²SCAN", "starting_structure": "a calculated one from the Alexandria database"}, "ground_state": {"method": "r²SCAN", "program": "dft", "energy_above_hull_meV_per_atom": 62, "magnetic_order": "none"}, "notes_on_the_results": {"notes": ["The plasma frequency is 5.96 eV in the ab plane and 5.07 along c, with a root mean square of 5.68. On their own k-mesh, these sums have 0.28 states per eV and atom at the Fermi level.", "The resistivity times λ is 13.7 × 10⁻¹⁶ Ω m² in the ab plane and 15.4 along c, with a harmonic mean of 14.2."]}, "run_times": {"this_property": ["r²SCAN single point with band energies (11 atoms, 256 k-points, bands at 50 k-points): 18 s on 4 vCPUs (AMD EPYC).", "r²SCAN single point with band energies, 8 runs (11 atoms, 256 k-points): from 10 s (bands at 270 k-points) to 37 s (bands at 1,734 k-points) on 16 vCPUs (AMD EPYC), summing to 2.3 min.", "BoltzTraP2, band interpolation and Boltzmann transport, 5 runs (11 atoms, 8 bands): from 8 s (50 irreducible k-points) to 24 s (1,734 irreducible k-points) on 4 vCPUs (AMD EPYC), summing to 73 s.", "Together these used 43 vCPU-minutes."]}}